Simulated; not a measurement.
{"material": "amorphous Al₀.₈Si₀.₂O₁.₃₇N₀.₁₅ on GaAs", "family": "amorphous insulators on silicon, germanium and other cubic channels", "design": {"channel": "GaAs", "host": "Al", "guest": "Si", "share": 0.2, "nitrogen": 0.1}, "what": "band alignment of amorphous Al₀.₈Si₀.₂O₁.₃₇N₀.₁₅ and GaAs(001), as the mean of 10 stacks", "method": "A stack is periodic, with two abrupt interfaces on GaAs(001), and has no native oxide, interlayer or hydrogen. No fixed charge is added. Both of the channel's faces end in Ga. The insulator has just enough extra anions to take the electrons of the faces' cut bonds. The insulator was melted and quenched between the faces by the learned potential PET-MAD, with every mass set to 25 u, under restraints that keep the channel whole, its back bonds free of anions, the anions apart and the film unpolarised. Then r²SCAN relaxed it for up to about eight steps at one k-point, with the channel's inner planes held, and lined up the two sides by the potentials at their atoms. The insulator's edges are medians over 6 cells of the glass alone, which PET-MAD quenched and r²SCAN relaxed. They are from PBE0 with 1/ε∞ of exact exchange, in one snapshot of PET-MAD's zero-point and 300 K vibrations. The channel's edges are HSE06's at r²SCAN's lattice, with the valence edge raised as spin–orbit coupling raises r²SCAN's. The code is our DFT code, but for the channel's lattice and spin–orbit shift and the glass's ε∞, which are VASP's. VASP is version 6.6.1, in our patched build r9 for the channel, and our patched build r10 for the permittivity. Stacks and cells of the glass are tested by their structures, with limits of our own, and those that fail are left out of the means. A stack fails if no chain of bonds leads through its insulator, if it holds a molecule of N₂, or if it partly crystallised. A cell of the glass fails for either of the last two reasons, and also counts as partly crystallised if neighbouring cations' bond-order vectors q₆ overlap by over 0.5 on average. One with a bond between two anions is also run in r²SCAN on 2×2×2 k-points, and fails unless it has a gap of at least 0.5 eV there. Any that fail several tests are counted under only one. The method's own check against measurements was made without these tests. PET-MAD gives forces in two ways, as the gradient of its energy and by a quicker direct prediction, which needn't agree with it. The glass alone was quenched with the gradient. The stacks, and the glasses in the method's own check against measurements, were quenched with the direct forces. On average, the middles of the stacks' films are 90% as dense as the glass. The optical permittivity is from r²SCAN in VASP.", "check_against_measurements": {"summary": "This method failed its check, against internal photoemission from one group on 12 channels and photoemission from seven groups on silicon. Between channels, a change in the insulator's conduction edge over the channel's valence edge was 0.68 eV off (root mean square), where 0.5 was allowed and predicting no change gives 0.70. A change of insulator was 0.69 eV off for electrons, against 0.64, and 0.87 for holes, against 0.92. Without silica, both were about twice as far off as predicting no change. Against internal photoemission, the conduction edges of insulators other than silica lay 0.5 eV too low on silicon, on average, and 0.5 eV too high on germanium. Barriers for holes were 0.7 eV too high on average, and Al₂O₃'s and HfO₂'s on silicon 0.9 to 2.3 eV too high. Nine of the alloy channels weren't compared, SiGe among them. The channel's gap, which the barrier for electrons subtracts, is unchecked, as are the density, the permittivity and the bonds.", "properties": {}}, "caveats": ["The potential feels no long-range field, and it sets where the ions near the interface end up, and so the interface's dipole. Melting eight pairs again in r²SCAN moved their mean barriers by up to 0.7 eV, and the standard errors leave that out.", "A stack has a gap if r²SCAN gives it over 0.3 eV at its one k-point. The others are averaged in, and the mean is unsound if they are the majority.", "By our own rule, a cell is partly crystallised if its cations' strongest Bragg peak is over half a perfect crystal's. Glassy ones have 0.15 to 0.4 of it, and some lie between.", "The hybrid's gaps of these glasses can miss those of real films by about 2 eV either way. Silica's is 9.9 eV against a measured 8.9 (Afanas'ev and Stesmans, 2000)."], "against_photoemission": "This very pair wasn't compared. In the check's Al₂O₃ on GaAs, the insulator's conduction edge over the channel's valence edge is 0.12 eV below one group's measured value, and the barrier for holes is 1.19 eV above what follows from that group's gap of the insulator. Nitrogen moves the valence edge, and this design may miss by another amount.", "percent_of_stacks_with_a_gap": 100.0, "channel_gap_ev": 1.231, "values": {"electron_barrier_ev": 2.431, "hole_barrier_ev": 3.123, "insulator_gap_ev": 6.786, "density_g_cm3": 2.799, "optical_permittivity": 2.702}, "standard_errors_of_sampling": {"electron_barrier_ev": 0.089, "hole_barrier_ev": 0.101, "insulator_gap_ev": 0.069, "density_g_cm3": 0.034, "optical_permittivity": 0.026}, "standard_deviation_between_stacks_ev": 0.249, "with_the_glass_edges_from": {"r2scan": {"electron_barrier_ev": 1.563, "hole_barrier_ev": 1.319}, "hse06": {"electron_barrier_ev": 1.783, "hole_barrier_ev": 2.089}, "dielectric_dependent_pbe0_at_rest": {"electron_barrier_ev": 2.52, "hole_barrier_ev": 3.234}}, "tests_of_the_structures": {"stacks": {"calculated": 10, "passed": 10}, "cells_of_the_glass": {"calculated": 6, "passed": 6}}, "definitions": "The barrier for holes is the channel's valence edge less the insulator's, and that for electrons is the insulator's conduction edge less the channel's. By our own rule, the glass's valence edge passes over one filled level for every 20 anions, which in oxides usually puts it 0.2 to 0.7 eV under the highest, and with nitrogen can put it further. Its conduction edge passes over up to as many empty levels that are spread over fewer than ten atoms.", "run_times": ["r²SCAN and HSE06 on the channel's crystal in our DFT code (8 atoms): 46 s on 16 vCPUs (Intel Xeon).", "melt and quench of the insulator on the channel with PET-MAD, 10 runs (251 atoms): 688 to 3,510 s each on 16 vCPUs (AMD EPYC, Intel Xeon).", "r²SCAN relaxation of the stack in our DFT code, 10 runs (251 atoms): 150 to 389 s each on 16 vCPUs (AMD EPYC, Intel Xeon).", "melt, quench and vibrations of the glass with PET-MAD, on its energy's gradient, 6 runs (126 atoms): 3,563 to 4,155 s each on 4 vCPUs (AMD EPYC).", "r²SCAN relaxation of the glass in our DFT code, 6 runs (126 atoms): 113 to 587 s each on 16 vCPUs (AMD EPYC, Intel Xeon).", "levels of the glass in our DFT code, once with HSE06 and twice with dielectric-dependent PBE0, 6 runs (126 atoms): 143 to 424 s each on 16 vCPUs (AMD EPYC, Intel Xeon)."]}